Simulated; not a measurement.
{"formula": "Li2Ba2UO6", "space_group": "R-3m", "property": "spin–orbit splittings at the band edges", "method": {"name": "r²SCAN with spin–orbit coupling", "program": "dft", "known_error": "In our tests on 11 semiconductors with no atom heavier than tellurium, r²SCAN's split-off energies were typically 5% under the measured ones (in Carrier and Wei, arXiv:cond-mat/0403409), while its gaps are usually too narrow, and its spin splittings have had only one test against measurement (Sakano et al., arXiv:1205.3005)."}, "notes": ["The bands, and so the gap, were made self-consistent with spin–orbit coupling, with no atom moved.", "The crystal has an inversion, which with time reversal keeps every level twofold, so no band's spins are split.", "Coordinates of k are in the reciprocal axes of the conventional cell.", "The remaining notes are on the crystal's structure and ground state.", "Where empty 5f levels set the gap, that in r²SCAN can be far narrower than a hybrid functional's, and we haven't tested it against measurement.", "With spin–orbit coupling a gap in r²SCAN is usually too narrow, so it needn't be nearer the real one than the gap without."], "values": {"r²SCAN_gap_without_the_coupling_eV": 2.49, "r²SCAN_gap_with_the_coupling_eV": 2.15, "valence_top_at": "zone-boundary point k = (0.5, 0, 0.5)", "conduction_bottom_at": "zone-boundary point k = (0.5, 0, 0.5)", "valence_spin_splitting_meV": 0, "valence_spin_splitting_coefficient_α_eV_Å": 0, "conduction_spin_splitting_meV": 0, "conduction_spin_splitting_coefficient_α_eV_Å": 0}, "structure": {"cell": {"a": 5.937, "c": 16.151}, "sites": [["Li", "6c", 0, 0, 0.425], ["Ba", "6c", 0, 0, 0.225], ["U", "3a", 0, 0, 0], ["O", "18h", 0.1584, 0.8416, 0.0801]], "relaxed_in": "r²SCAN", "starting_structure": "a calculated one from the Alexandria database"}, "ground_state": {"method": "r²SCAN", "program": "dft", "energy_above_hull_meV_per_atom": 35, "magnetic_order": "none"}, "notes_on_the_results": {"notes": ["Without the coupling, neither edge is a threefold level that lies clear of the other bands, so no split-off energy is given."]}, "run_times": {"this_property": ["r²SCAN+SOC single point with band energies (11 atoms, 4×4×4 k-mesh, with a search for the band edges over many further k-points): 3 s on 16 vCPUs (AMD EPYC)."]}}